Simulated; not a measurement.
{"formula": "C10H8N6", "space_group": "P2_1/c", "property": "refractive index and optical absorption", "method": {"name": "r²SCAN+rVV10 by independent particles, moved to HSE06's gap, without excitons, local fields, phonons or spin–orbit coupling", "program": "dft", "known_error": "In our tests on three crystals of molecules or rare-gas atoms the refractive index was 6 to 9% too high, partly because their relaxed cells are denser than the measured ones."}, "notes": ["Local fields, which are strong in a molecule or a molecular ion, would lower the index most along its bonds, and can halve the birefringence.", "The onsets rest on HSE06's gap, which is too narrow in such crystals, and leave out excitons, which lower a real edge and so take back much of that error, or reverse it. In our two tests, that gap lay 0.3 and 0.4 eV above the measured edge of absorption.", "Coordinates of k are in the reciprocal axes of the conventional cell.", "The remaining notes are on the crystal's structure and ground state.", "In a crystal of molecules, the gap in r²SCAN+rVV10 was typically 35 to 45% narrower than by G₀W₀ in our tests."], "structure": {"cell": {"a": 6.979, "b": 5.158, "c": 12.932, "beta": 100.56}, "sites": [["C", "4e", 0.0095, 0.1017, 0.4631], ["C", "4e", 0.0732, 0.5839, 0.6526], ["C", "4e", 0.1241, 0.1223, 0.8653], ["C", "4e", 0.3498, 0.7217, 0.0815], ["C", "4e", 0.4377, 0.0138, 0.6313], ["H", "4e", 0.1679, 0.0479, 0.2026], ["H", "4e", 0.2314, 0.0181, 0.831], ["H", "4e", 0.3654, 0.7211, -0.0008], ["H", "4e", 0.4256, 0.6101, 0.6209], ["N", "4e", 0.1456, 0.7409, 0.0898], ["N", "4e", 0.1748, 0.1828, 0.437], ["N", "4e", 0.506, 0.2, 0.6714]], "relaxed_in": "r²SCAN+rVV10", "starting_structure": "a measured one from the Crystallography Open Database"}, "values": {"refractive_index_at_long_wavelengths": 1.8, "electronic_permittivity": 3.25, "refractive_index_at_589_nm": 1.86, "refractive_index_at_589_nm_by_polarisation": {"along c": 1.8, "perpendicular to the bc plane": 1.84, "along b": 1.93}, "birefringence_at_long_wavelengths": 0.125, "birefringence_at_589_nm": 0.137, "abbe_number": 19, "onset_of_direct_absorption_at_1_per_μm_eV": 4.18, "onset_above_band_gap_eV": 0.33, "onset_of_direct_absorption_at_10_per_μm_eV": 4.21, "direct_absorption_at_589_nm_per_μm": 0, "efficiency_of_an_ideal_solar_cell_0.5_μm_thick_by_direct_absorption_percent": 0.0}, "ground_state": {"method": "r²SCAN+rVV10", "program": "dft", "energy_above_hull_meV_per_atom": 273, "magnetic_order": "none"}, "notes_on_the_results": {"notes": ["Every transition is moved up by 0.76 eV, which makes the least direct gap 4.18 eV, as in HSE06. The band gap in HSE06 is 3.85 eV, and without phonons nothing is absorbed between the two.", "The transition across r²SCAN+rVV10's least direct gap, at a point near k = (0.49, 0.27, −0.04), is weak: its Kane energy 2|p|²/m is 0.80 eV, as a mean over polarisations. The first transition at that point whose mean Kane energy is 1 eV or more lies 0.11 eV higher. But absorption is strong just above that gap, so the transition across the least direct gap doesn't describe the edge.", "Some polarisation reaches 1 per μm at 4.18 eV, and at 4.96 eV all of them do, a spread of 0.78 eV. The first polarisation lies nearly perpendicular to the ab plane and the last at 35° from a, 50° apart. In between, the strongest absorption falls back to 0.87 per μm, at 4.84 eV.", "Up to 11 eV, the mean ε₂, smoothed by 0.1 eV, has peaks of 7.6 at 4.3 eV, 0.53 at 5.1 eV, 3.7 at 6.4 eV and 4.2 at 8.8 eV.", "The remaining notes are on the crystal's structure and ground state.", "Its volume ends 7% smaller than in the measured structure from which it began. The calculation leaves out thermal and zero-point expansion."]}, "run_times": {"this_property": ["HSE06 single point with band energies (48 atoms, 12 k-points, bands at 8 k-points): 13 s on 16 vCPUs (AMD EPYC).", "r²SCAN+rVV10 single point with independent-particle optics (48 atoms, 40 k-points, 20-point k-mesh for the optics, 191 bands, k·p interpolation between the k-points): 23 s on 16 vCPUs (Intel Xeon).", "r²SCAN+rVV10 single point with independent-particle optics (48 atoms, 40 k-points, 1 k-point for the optics, 67 empty bands): 11 s on 16 vCPUs (AMD EPYC).", "Together these used 13 vCPU-minutes."]}}